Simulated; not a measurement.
{"formula": "Lu3B5O12", "space_group": "Pmna", "property": "orbital make-up of the electronic states", "method": {"name": "r²SCAN, with Löwdin's projections of the states", "program": "our DFT code", "known_error": "In our tests on 61 crystals, our DFT code and VASP agreed within 0.05 eV on a centre and 1 point on a share nine times in ten, but another choice of orbitals often changes a share by 10 to 60% of itself, and typically moves a centre by 0.1 eV, or by 0.3 for an early metal's d and 0.7 for a metal's p."}, "notes": ["Our DFT code projects the states on free atoms' orbitals, made orthogonal by Löwdin's method, and our own script averages over energy, so counts and shares are approximate.", "A shell's centre is the mean energy of the middle 80% of its filled states, over all its element's atoms, and its marks are the means around their 10% and 90% points. Its count includes its share of the bonds, so a formally empty shell has one too.", "What a shell has below the lowest energy that is counted, as in the 2s bands of N, O and F, is left out, so its count can be short.", "Energies are from the valence-band top, and states are counted down to −12 eV. A shell may have gaps between its marks, so its centre is a mean and needn't be a level. Weight in a distant band can pull a mark far out, and the centre too.", "The shares of the highest filled and the lowest empty state are means over any states that are degenerate with them. Those within 0.3 eV can differ, since a flatter band nearby can outweigh that state.", "The rest of the states lies in shells that aren't named, such as most elements' outer s, or in no orbital, as between the atoms. Most metals' empty p shells aren't projected on, so their neighbours' counts and shares take in part of that weight.", "The d shell of Lu is wide enough to take in part of the neighbours' states, so its weight in the filled states can be too high.", "r²SCAN puts Lu's filled 4f levels too high, so their centre is too shallow, and their share of the highest filled states can be too high.", "These states are calculated without spin–orbit coupling, which would split Lu 4f.", "The remaining notes are on the crystal's structure and ground state.", "The measured crystal that matches it was made under high pressure, and may be only metastable at normal pressure.", "The gap in r²SCAN is typically 20 to 30% too narrow, by our tests."], "structure": {"cell": {"a": 12.728, "b": 4.573, "c": 12.424}, "sites": [["Lu", "4e", 0.1322, 0, 0], ["Lu", "8i", 0.1354, 0.0028, 0.3064], ["B", "4f", 0.3384, 0.5, 0], ["B", "4h", 0, 0.4575, 0.3736], ["B", "4h", 0, 0.4628, 0.1492], ["B", "8i", 0.2019, 0.4677, 0.8491], ["O", "4g", 0.25, 0.66, 0.25], ["O", "4h", 0, 0.2394, 0.6398], ["O", "4h", 0, 0.242, 0.0697], ["O", "4h", 0, 0.3043, 0.2613], ["O", "8i", 0.0949, 0.3396, 0.855], ["O", "8i", 0.0959, 0.335, 0.4257], ["O", "8i", 0.2041, 0.2215, 0.1517], ["O", "8i", 0.2331, 0.3087, 0.5644]], "relaxed_in": "r²SCAN", "starting_structure": "a measured one from the Crystallography Open Database"}, "values": {"filled_shells": {"Lu 5d": {"electrons_per_atom": 1.1, "centre_eV": -3.26, "lower_mark_eV": -6.4, "upper_mark_eV": -1.0}, "Lu 4f": {"electrons_per_atom": 14.0, "centre_eV": -1.87, "lower_mark_eV": -2.3, "upper_mark_eV": -1.4}, "B 2p": {"electrons_per_atom": 1.0, "centre_eV": -5.58, "lower_mark_eV": -8.0, "upper_mark_eV": -3.3}, "O 2p": {"electrons_per_atom": 4.9, "centre_eV": -3.25, "lower_mark_eV": -7.0, "upper_mark_eV": -0.7}}, "shares_within_0.3_eV_of_the_valence_band_top_percent": {"O 2p": 87, "Lu 4f": 8, "Lu 5d": 2, "B 2p": 1, "the rest": 2}, "shares_within_0.3_eV_of_the_conduction_band_bottom_percent": {"Lu 5d": 74, "O 2p": 8, "B 2p": 2, "the rest": 16}, "shares_of_the_highest_filled_state_percent": {"O 2p": 90, "Lu 4f": 5, "Lu 5d": 2, "B 2p": 1, "the rest": 2}, "shares_of_the_lowest_empty_state_percent": {"Lu 5d": 64, "O 2p": 7, "B 2p": 2, "the rest": 27}}, "ground_state": {"method": "r²SCAN", "program": "our DFT code", "energy_above_hull_meV_per_atom": 0, "magnetic_order": "none"}, "run_times": {"this_property": ["Our DFT code, r²SCAN single point with density of states (80 atoms, 54 k-points, 300-point k-mesh for the density of states): 8.6 min on 16 vCPUs (Intel Xeon)."]}}